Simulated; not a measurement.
{"formula": "SmRhZn", "space_group": "Pnma", "property": "plasma frequency and Fermi velocity", "method": {"name": "r²SCAN", "program": "Our DFT code and BoltzTraP2 26.3.1", "known_error": "In our tests on 28 metals, its plasma frequencies missed the measured ones by 13% in the median and were mostly too high, most of all in the magnets Fe and FeSn, at 1.7 and 2.6 times the measured."}, "notes": ["BoltzTraP2 interpolated the bands from 1064 irreducible k-points. The sums over the Fermi surface are at 300 K, without spin–orbit coupling. The plasma frequency is Drude's, unscreened. All electrons are taken to have one mean free path λ, which isn't calculated. Correlations that make electrons heavier are left out.", "The remaining notes are on the crystal's structure and ground state.", "Sm is calculated as trivalent, with its 4f electrons held in the core, so their moment and levels are left out. Its PAW file is pslibrary's, regenerated with an added f projector that was set by agreement with VASP."], "structure": {"cell": {"a": 7.015, "b": 4.064, "c": 8.121}, "sites": [["Sm", "4c", 0.0373, 0.25, 0.1868], ["Rh", "4c", 0.2594, 0.25, 0.8803], ["Zn", "4c", 0.1373, 0.25, 0.5638]], "relaxed_in": "r²SCAN", "starting_structure": "a calculated one from the Materials Project"}, "values": {"plasma_frequency_eV": 3.87, "rms_fermi_velocity_1e5_m_per_s": 4.89, "resistivity_times_mean_free_path_1e-16_ohm_m2": 17.2, "lowest_plasma_frequency_eV": 2.94, "highest_plasma_frequency_eV": 4.55, "resistivity_times_mean_free_path_along_best_axis_1e-16_ohm_m2": 12.0, "resistivity_times_mean_free_path_along_worst_axis_1e-16_ohm_m2": 28.9}, "ground_state": {"method": "r²SCAN", "program": "our DFT code", "energy_above_hull_meV_per_atom": 0, "magnetic_order_without_4f_moments": "none"}, "notes_on_the_results": {"notes": ["The plasma frequency is 4.55 eV along b, 3.95 along a and 2.94 along c, with a root mean square of 3.87. On their own k-mesh, these sums have 0.46 states per eV and atom at the Fermi level.", "The resistivity times λ is 12.0 × 10⁻¹⁶ Ω m² along b, 17.6 along a and 28.9 along c, with a harmonic mean of 17.2."]}, "run_times": {"this_property": ["Our DFT code, r²SCAN single point with band energies, 7 runs (12 atoms, 200 k-points): from 13 s (bands at 69 k-points) to 40 s (bands at 1,064 k-points) on 16 vCPUs (AMD EPYC), summing to 2.5 min.", "BoltzTraP2, band interpolation and Boltzmann transport, 4 runs (12 atoms): from 3 s (6 bands, 69 irreducible k-points) to 8 s (6 bands, 1,064 irreducible k-points) on 4 vCPUs (AMD EPYC), summing to 18 s.", "Together these used 41 vCPU-minutes."]}}